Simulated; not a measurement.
{"film": "hydrogenated amorphous silicon carbide (SiC:H) with 42% H", "gas": "HF", "bond": "Si–H", "reaction": "Si–H + HF → Si–F + H₂", "method": "Plane-wave PAW DFT in VASP 6.6.1, at Γ, in fixed periodic cells with one molecule and no spin. The learned potential PET-MAD, with D3(BJ), proposed paths from each bond's roomiest sides, chose the bonds that DFT repeats, and chose the optimiser's steps. r²SCAN+rVV10 converged every minimum and saddle on its own forces at 400 eV, and relaxed down both sides of each saddle. Vibrations, and the energies that an outcome or a doubt quotes, are also at those settings. The other energies are single points at those structures, at 600 eV and with harder PAW datasets for most non-metals, in r²SCAN+rVV10, r²SCAN, rev-vdW-DF2 and PBE0-D3(BJ), of which the last three may prefer other structures. The top and the products were also tried as a triplet and with opposed spins, in r²SCAN+rVV10.", "cells": "The film is modelled by 5 periodic cells, with no surface, which were chosen from 12 for a low energy and a wide gap. Each was built from chosen groups, with no dangling bond, by Wooten, Winer and Weaire's bond switching on our own rough springs, at a chosen 1.95 g/cm³, so its chemistry is assumed, and a deposited film has more defects. The learned potential PET-MAD-S 1.6 then relaxed each, with or without a brief anneal, and kept whichever of 70 or more local disturbances lowered it, and r²SCAN+rVV10 relaxed it to zero stress. This record uses 3 of them, with their atoms relaxed again in VASP.", "atoms_in_a_cell": {"Si": 40, "C": 44, "H": 60}, "check_against_measurements": "These reactions missed our check against the literature, which is thin, and covers only H₂O and H₂ at Si–O, Ge–O, Si–Si and Si–N. With zero-point energies, r²SCAN+rVV10's lowest energies of reaction were 0.5 to 1.6 eV under four measured enthalpies, in silica, a sodium silicate and amorphous silicon, with one sign right. That mean error of 1.1 eV, or 530% of their size, misses both our first mark of 35% and the looser 0.3 eV that replaced it. Looking afterwards, we found each measured value between our lowest and typical ones, so these quickly made cells' most strained bonds are probably weaker than those that such measurements see. Only two of three measured orders were right, as H₂ came out harder to free from silicon than from its nitride. Two barriers met their mark of 25% on average, which says little: H₂'s release from silicon was 36% too high, and SiO₂'s typical barrier for H₂O matched a value that a model only extrapolates from the growth of cracks.", "known_errors": "In 14 such reactions of small molecules, all four functionals put the top too low against CCSD(T), by 0.16 to 0.23 eV on average (12 to 18%). So their agreement doesn't bound the error, and a rate may be 10³ to 10⁴ times too high at 25 °C, though tunnelling would raise the true one. Their energies of reaction were 0.03 to 0.05 eV off (4 to 8%). At 26 bonds in films, none of them a sulphide or selenide, our second DFT code agreed in r²SCAN+rVV10 to about 0.01 eV (1 to 2%). So did a 2×2×2 mesh, but for In₂O₃ and silicon's Si–Si, where it was 0.05 to 0.08 eV higher (3 to 13%). The search can miss the molecule's lowest pose near a bond, which leaves a barrier too low. The rest is by the learned potential. In a cell twice as wide, tops moved by 0.05 eV on average (3%) and products by 0.08 eV (13%), mostly down. The choice of random bonds leaves a typical value unsure by about 0.2 eV (11% of a top, and 27% of an energy of reaction), and a lowest value depends on these cells' few most strained bonds. In eight cases of silicon's compounds with no metal, a search with twice the effort moved no lowest or median top or energy of reaction by over 0.07 eV (7% of their mean size).", "definitions": "The molecule H–Y splits across one of the film's bonds M–X, to give M–Y and X–H. Here M is Si, X is H, and Y is the molecule's F. Energies over the free gas include the strain of making room in a cell of fixed volume, which a surface would spare, and which can outweigh the bonds' own energies in a dense film or for a large molecule. The molecule reacts alone, inside the film. A second molecule, a surface, a charge or a radical can lower the barrier greatly. Other reactions, as where H goes to an atom that isn't bonded to M, weren't searched, and may be easier or end lower. These products too may lie lower once they have moved further apart. The top is the path's highest saddle, and the barrier counts from the lowest minimum found before it, which is usually the intact molecule near the bond or bound to M. Its way through the film to that minimum isn't included, and may be the slower step. The potential also proposed other forms of the molecule and of the products near the path's two ends, and the ways between those and the path weren't followed. The energy of reaction is that of the products' lowest form found, with the molecule that leaves taken to the gas. Where the film relaxed lower once the gas was taken away, energies count from that. Rates are for one bond, by harmonic transition-state theory, with no tunnelling or back reaction. Only the molecule, M, X and X's own H vibrate, none more softly than 60 cm⁻¹. A prefactor goes with the barrier as given, and so holds the zero-point term. The rate at 1 bar is the rate once there times the chance that a molecule is there, in equilibrium with an ideal gas, and free energies have each gas at 1 bar. The film needn't last at these temperatures.", "search": "The cells have 54 such bonds. The potential searched 24 at random, and 24 more whose tops or products were their cell's lowest in a quicker look at the rest. At the random ones it found a saddle at 23 and products that didn't last at 1. Those counts aren't DFT's.", "summary_eV": {"the lowest top over the free gas": {"r²SCAN+rVV10": 0.76, "r²SCAN": 0.91, "rev-vdW-DF2": 0.77, "PBE0-D3(BJ)": 0.95}, "the barrier at the bond with the lowest top": {"r²SCAN+rVV10": 1.18, "r²SCAN": 1.19, "rev-vdW-DF2": 1.12, "PBE0-D3(BJ)": 1.28}, "the lowest energy of reaction": {"r²SCAN+rVV10": -1.56, "r²SCAN": -1.52, "rev-vdW-DF2": -1.44, "PBE0-D3(BJ)": -1.34}, "a typical top over the free gas": {"r²SCAN+rVV10": 1.31, "r²SCAN": 1.48, "rev-vdW-DF2": 1.31, "PBE0-D3(BJ)": 1.47, "note": "It's over 3 bonds."}, "a typical barrier": {"r²SCAN+rVV10": 1.7, "r²SCAN": 1.72, "rev-vdW-DF2": 1.62, "PBE0-D3(BJ)": 1.77, "note": "It's over 3 bonds."}, "a typical energy of reaction": {"r²SCAN+rVV10": -1.36, "r²SCAN": -1.3, "rev-vdW-DF2": -1.23, "PBE0-D3(BJ)": -1.11, "note": "It's over 3 bonds."}}, "methods_agree_on": {"the sign of the lowest energy of reaction": true, "the sign of a typical energy of reaction": true, "the order of the bonds' tops": true, "the order of their energies of reaction": true}, "bonds": [{"cell": 1, "atoms_M_and_X": [9, 91], "chosen_for": "being typical", "outcome": "The path has one saddle.", "over_the_free_gas_and_the_bare_film_eV": {"before the top": {"r²SCAN+rVV10": -0.37, "r²SCAN": -0.22, "rev-vdW-DF2": -0.3, "PBE0-D3(BJ)": -0.28}, "top": {"r²SCAN+rVV10": 1.22, "r²SCAN": 1.39, "rev-vdW-DF2": 1.22, "PBE0-D3(BJ)": 1.36}, "products": {"r²SCAN+rVV10": -1.42, "r²SCAN": -1.36, "rev-vdW-DF2": -1.29, "PBE0-D3(BJ)": -1.16}}, "barrier_eV": {"r²SCAN+rVV10": 1.59, "r²SCAN": 1.61, "rev-vdW-DF2": 1.52, "PBE0-D3(BJ)": 1.64}, "r²SCAN+rVV10": {"zero-point_energies_to_add_eV": {"before the top": 0.04, "top": -0.03, "products": -0.14}, "top's_imaginary_wavenumber_with_the_rest_of_the_film_held_per_cm": 591, "bare_film": {"M's_neighbours_Å": "H 1.51, C 1.83, C 1.85, C 1.87", "X's_neighbours_Å": "Si 1.51", "distances_Å": {"M–X": 1.51}, "Bader_charges": {"M": 2.76, "X": -0.67}, "gap_at_Γ_eV": {"r²SCAN+rVV10": 3.16, "PBE0-D3(BJ)": 4.57}}, "before the top": {"distances_Å": {"M–X": 1.51, "M–Y": 4.83, "Y–H": 0.96, "X–H": 2.83}, "Bader_charges": {"M": 2.76, "X": -0.67, "Y": -0.78, "H": 0.71}, "Y's_neighbours_Å": "H 0.96", "gap_at_Γ_eV": {"r²SCAN+rVV10": 3.15, "PBE0-D3(BJ)": 4.56}}, "top": {"distances_Å": {"M–X": 1.82, "M–Y": 2.31, "Y–H": 1.21, "X–H": 0.93}, "Bader_charges": {"M": 2.77, "X": -0.48, "Y": -0.76, "H": 0.43}, "gap_at_Γ_eV": {"r²SCAN+rVV10": 3.13, "PBE0-D3(BJ)": 4.55}}, "products": {"distances_Å": {"M–Y": 1.66}, "Bader_charges": {"M": 2.9, "Y": -0.88}, "Y's_neighbours_Å": "Si 1.66", "gap_at_Γ_eV": {"r²SCAN+rVV10": 3.15, "PBE0-D3(BJ)": 4.56}}, "atoms_about_M_at_the_top_Å": "Si(M) 0.00 0.00 0.00; C 1.05 0.66 1.31; H(X) 0.20 -1.57 0.90; C 0.52 -0.99 -1.45; C -1.38 1.16 -0.47; H(H) -0.73 -1.56 0.96; F(Y) -1.85 -1.15 0.76; H -2.02 1.32 0.40; H -0.96 2.14 -0.74; Si -0.07 0.48 2.88; Si -0.91 -2.17 -1.80; Si 1.88 -2.29 -0.87; H -1.47 0.01 2.75; Si 2.28 -0.51 2.08; H -0.99 -3.11 -0.66; C 2.78 -1.81 0.76; C -2.58 -1.36 -1.90; H -3.14 -1.68 -1.02; H 0.72 -3.49 1.40; H -1.00 -2.42 2.80; C 1.07 -0.87 3.62; H -3.73 -0.87 0.87; Si 0.31 -2.56 3.48; C 1.30 -3.67 2.31; C -4.82 -0.89 0.96", "rates": {"25 °C": {"log10_prefactor_per_s": 13.1, "log10_rate_once_there_per_s": -13.8, "log10_rate_at_1_bar_per_s": -14.6, "its_range_over_the_methods": [-17.3, -14.4], "free_energy_of_reaction_eV": -1.45}, "400 °C": {"log10_prefactor_per_s": 12.4, "log10_rate_once_there_per_s": 0.4, "log10_rate_at_1_bar_per_s": -3.4, "its_range_over_the_methods": [-4.6, -3.4], "free_energy_of_reaction_eV": -1.36}, "900 °C": {"log10_prefactor_per_s": 12.1, "log10_rate_once_there_per_s": 5.3, "log10_rate_at_1_bar_per_s": 0.5, "its_range_over_the_methods": [-0.2, 0.5], "free_energy_of_reaction_eV": -1.28}}}}, {"cell": 1, "atoms_M_and_X": [13, 99], "chosen_for": "being typical", "outcome": "The path has one saddle. The barrier counts from another minimum of the molecule's, which lies 0.28 eV under the path's start.", "over_the_free_gas_and_the_bare_film_eV": {"before the top": {"r²SCAN+rVV10": -0.37, "r²SCAN": -0.22, "rev-vdW-DF2": -0.3, "PBE0-D3(BJ)": -0.29}, "top": {"r²SCAN+rVV10": 1.45, "r²SCAN": 1.61, "rev-vdW-DF2": 1.44, "PBE0-D3(BJ)": 1.63}, "products": {"r²SCAN+rVV10": -1.31, "r²SCAN": -1.26, "rev-vdW-DF2": -1.17, "PBE0-D3(BJ)": -1.06}}, "barrier_eV": {"r²SCAN+rVV10": 1.81, "r²SCAN": 1.83, "rev-vdW-DF2": 1.74, "PBE0-D3(BJ)": 1.92}, "r²SCAN+rVV10": {"zero-point_energies_to_add_eV": {"before the top": 0.05, "top": -0.02, "products": -0.15}, "top's_imaginary_wavenumber_with_the_rest_of_the_film_held_per_cm": 650, "bare_film": {"M's_neighbours_Å": "H 1.48, C 1.87, C 1.89, C 1.90", "X's_neighbours_Å": "Si 1.48", "distances_Å": {"M–X": 1.48}, "Bader_charges": {"M": 2.72, "X": -0.67}, "gap_at_Γ_eV": {"r²SCAN+rVV10": 3.16, "PBE0-D3(BJ)": 4.57}}, "before the top": {"distances_Å": {"M–X": 1.48, "M–Y": 5.94, "Y–H": 0.95, "X–H": 3.79}, "Bader_charges": {"M": 2.72, "X": -0.67, "Y": -0.8, "H": 0.73}, "Y's_neighbours_Å": "H 0.95", "gap_at_Γ_eV": {"r²SCAN+rVV10": 3.15, "PBE0-D3(BJ)": 4.56}}, "top": {"distances_Å": {"M–X": 1.74, "M–Y": 2.15, "Y–H": 1.33, "X–H": 0.86}, "Bader_charges": {"M": 2.74, "X": -0.4, "Y": -0.78, "H": 0.34}, "gap_at_Γ_eV": {"r²SCAN+rVV10": 3.12, "PBE0-D3(BJ)": 4.54}}, "products": {"distances_Å": {"M–Y": 1.63}, "Bader_charges": {"M": 2.9, "Y": -0.88}, "Y's_neighbours_Å": "Si 1.63", "gap_at_Γ_eV": {"r²SCAN+rVV10": 3.19, "PBE0-D3(BJ)": 4.6}}, "atoms_about_M_at_the_top_Å": "Si(M) 0.00 0.00 0.00; H(X) -0.88 1.39 0.56; H(H) -0.49 1.18 1.30; C -0.90 -1.60 0.28; C 1.70 -0.74 0.21; C -0.28 0.80 -1.73; F(Y) 0.30 0.44 2.08; H 2.10 -0.44 1.18; H 1.30 1.93 0.88; Si 0.85 -2.40 0.44; H -2.42 0.85 0.39; Si 0.24 2.65 -1.37; C 1.26 2.82 0.24; H -1.08 -0.39 3.41; H 2.52 1.10 2.47; C -1.27 -1.46 3.36; H -2.28 3.10 -1.44; H -0.70 3.66 1.89; H 1.16 0.96 4.31", "rates": {"25 °C": {"log10_prefactor_per_s": 13.2, "log10_rate_once_there_per_s": -17.5, "log10_rate_at_1_bar_per_s": -18.4, "its_range_over_the_methods": [-21.5, -18.3], "free_energy_of_reaction_eV": -1.35}, "400 °C": {"log10_prefactor_per_s": 12.5, "log10_rate_once_there_per_s": -1.1, "log10_rate_at_1_bar_per_s": -5.1, "its_range_over_the_methods": [-6.4, -5.0], "free_energy_of_reaction_eV": -1.26}, "900 °C": {"log10_prefactor_per_s": 12.3, "log10_rate_once_there_per_s": 4.5, "log10_rate_at_1_bar_per_s": -0.4, "its_range_over_the_methods": [-1.2, -0.4], "free_energy_of_reaction_eV": -1.17}}}}, {"cell": 2, "atoms_M_and_X": [23, 102], "chosen_for": "a low top", "outcome": "The path has one saddle.", "over_the_free_gas_and_the_bare_film_eV": {"before the top": {"r²SCAN+rVV10": -0.37, "r²SCAN": -0.21, "rev-vdW-DF2": -0.27, "PBE0-D3(BJ)": -0.25}, "top": {"r²SCAN+rVV10": 0.83, "r²SCAN": 0.99, "rev-vdW-DF2": 0.83, "PBE0-D3(BJ)": 1.04}, "products": {"r²SCAN+rVV10": -1.43, "r²SCAN": -1.38, "rev-vdW-DF2": -1.32, "PBE0-D3(BJ)": -1.19}}, "barrier_eV": {"r²SCAN+rVV10": 1.2, "r²SCAN": 1.2, "rev-vdW-DF2": 1.1, "PBE0-D3(BJ)": 1.28}, "r²SCAN+rVV10": {"zero-point_energies_to_add_eV": {"before the top": 0.06, "top": -0.02, "products": -0.14}, "top's_imaginary_wavenumber_with_the_rest_of_the_film_held_per_cm": 758, "bare_film": {"M's_neighbours_Å": "H 1.49, C 1.85, C 1.93, C 1.97", "X's_neighbours_Å": "Si 1.49", "distances_Å": {"M–X": 1.49}, "Bader_charges": {"M": 2.66, "X": -0.67}, "gap_at_Γ_eV": {"r²SCAN+rVV10": 3.07, "PBE0-D3(BJ)": 4.47}}, "before the top": {"distances_Å": {"M–X": 1.52, "M–Y": 3.17, "Y–H": 0.95, "X–H": 1.47}, "Bader_charges": {"M": 2.67, "X": -0.68, "Y": -0.79, "H": 0.72}, "Y's_neighbours_Å": "H 0.95", "gap_at_Γ_eV": {"r²SCAN+rVV10": 3.09, "PBE0-D3(BJ)": 4.46}}, "top": {"distances_Å": {"M–X": 1.73, "M–Y": 2.1, "Y–H": 1.24, "X–H": 0.93}, "Bader_charges": {"M": 2.71, "X": -0.47, "Y": -0.77, "H": 0.42}, "gap_at_Γ_eV": {"r²SCAN+rVV10": 3.09, "PBE0-D3(BJ)": 4.47}}, "products": {"distances_Å": {"M–Y": 1.63}, "Bader_charges": {"M": 2.84, "Y": -0.88}, "Y's_neighbours_Å": "Si 1.63", "gap_at_Γ_eV": {"r²SCAN+rVV10": 3.08, "PBE0-D3(BJ)": 4.48}}, "atoms_about_M_at_the_top_Å": "Si(M) 0.00 0.00 0.00; H(X) -0.09 -0.29 -1.71; H(H) -0.92 0.12 -1.60; C -0.99 -0.22 1.54; C 0.99 1.61 -0.25; C 0.83 -1.79 0.21; F(Y) -1.78 0.67 -0.90; H -1.48 -1.19 1.45; H 2.37 -0.08 0.36; H -1.77 0.51 1.69; H -1.61 -2.10 -1.05; Si -0.23 -2.67 -1.05; Si 1.81 1.80 1.46; C 2.86 -0.65 -1.73; C 0.54 -2.41 -2.74; H -1.30 2.90 -2.07; H -0.27 -2.04 -3.37; H 1.28 -0.08 -3.76; Si 1.95 -1.31 -3.28; H -1.48 1.16 -3.68; H -2.59 -0.84 -3.12; H -3.83 -1.25 -1.95; H -3.34 2.21 -2.89", "rates": {"25 °C": {"log10_prefactor_per_s": 13.7, "log10_rate_once_there_per_s": -6.6, "log10_rate_at_1_bar_per_s": -7.7, "its_range_over_the_methods": [-11.2, -7.7], "free_energy_of_reaction_eV": -1.46}, "400 °C": {"log10_prefactor_per_s": 13.0, "log10_rate_once_there_per_s": 4.0, "log10_rate_at_1_bar_per_s": -0.2, "its_range_over_the_methods": [-1.8, -0.2], "free_energy_of_reaction_eV": -1.39}, "900 °C": {"log10_prefactor_per_s": 12.7, "log10_rate_once_there_per_s": 7.6, "log10_rate_at_1_bar_per_s": 2.4, "its_range_over_the_methods": [1.5, 2.4], "free_energy_of_reaction_eV": -1.31}}}}, {"cell": 3, "atoms_M_and_X": [6, 97], "chosen_for": "being typical", "outcome": "The path has one saddle.", "over_the_free_gas_and_the_bare_film_eV": {"before the top": {"r²SCAN+rVV10": -0.43, "r²SCAN": -0.27, "rev-vdW-DF2": -0.35, "PBE0-D3(BJ)": -0.32}, "top": {"r²SCAN+rVV10": 1.27, "r²SCAN": 1.43, "rev-vdW-DF2": 1.25, "PBE0-D3(BJ)": 1.44}, "products": {"r²SCAN+rVV10": -1.34, "r²SCAN": -1.28, "rev-vdW-DF2": -1.21, "PBE0-D3(BJ)": -1.1}}, "barrier_eV": {"r²SCAN+rVV10": 1.7, "r²SCAN": 1.7, "rev-vdW-DF2": 1.6, "PBE0-D3(BJ)": 1.76}, "r²SCAN+rVV10": {"zero-point_energies_to_add_eV": {"before the top": 0.06, "top": -0.02, "products": -0.14}, "top's_imaginary_wavenumber_with_the_rest_of_the_film_held_per_cm": 732, "bare_film": {"M's_neighbours_Å": "H 1.48, H 1.49, C 1.86, C 1.86", "X's_neighbours_Å": "Si 1.49", "distances_Å": {"M–X": 1.49}, "Bader_charges": {"M": 2.69, "X": -0.68}, "gap_at_Γ_eV": {"r²SCAN+rVV10": 2.92, "PBE0-D3(BJ)": 4.32}}, "before the top": {"distances_Å": {"M–X": 1.49, "M–Y": 3.31, "Y–H": 0.97, "X–H": 2.8}, "Bader_charges": {"M": 2.69, "X": -0.68, "Y": -0.79, "H": 0.7}, "Y's_neighbours_Å": "H 0.97", "gap_at_Γ_eV": {"r²SCAN+rVV10": 2.92, "PBE0-D3(BJ)": 4.32}}, "top": {"distances_Å": {"M–X": 1.73, "M–Y": 2.12, "Y–H": 1.28, "X–H": 0.91}, "Bader_charges": {"M": 2.75, "X": -0.45, "Y": -0.77, "H": 0.37}, "gap_at_Γ_eV": {"r²SCAN+rVV10": 2.91, "PBE0-D3(BJ)": 4.31}}, "products": {"distances_Å": {"M–Y": 1.63}, "Bader_charges": {"M": 2.87, "Y": -0.89}, "Y's_neighbours_Å": "Si 1.63", "gap_at_Γ_eV": {"r²SCAN+rVV10": 2.92, "PBE0-D3(BJ)": 4.32}}, "atoms_about_M_at_the_top_Å": "Si(M) 0.00 0.00 0.00; H -0.50 0.96 0.98; H(X) 1.63 -0.41 -0.43; H(H) 1.73 -0.35 0.47; C -0.81 -1.65 0.02; C -0.16 0.93 -1.60; F(Y) 1.30 -0.18 1.67; Si -2.46 -1.22 -0.84; Si -0.27 2.80 -1.02; Si 0.48 -2.85 -0.90; Si 1.45 1.23 -2.47; H -0.15 1.96 2.48; H 2.48 1.75 1.36; H 3.32 0.91 -0.81; C 1.10 -2.37 -2.62; Si 2.07 -2.95 0.91; H 2.09 -1.92 -2.50; H 1.74 0.09 -3.36; C 3.06 1.63 -1.61; C 0.81 -3.00 2.25; H 3.56 -0.92 1.37; C 3.64 -2.01 1.39; H 3.17 -0.31 3.98", "rates": {"25 °C": {"log10_prefactor_per_s": 13.7, "log10_rate_once_there_per_s": -15.0, "log10_rate_at_1_bar_per_s": -15.4, "its_range_over_the_methods": [-18.1, -15.0], "free_energy_of_reaction_eV": -1.37}, "400 °C": {"log10_prefactor_per_s": 13.1, "log10_rate_once_there_per_s": 0.3, "log10_rate_at_1_bar_per_s": -3.6, "its_range_over_the_methods": [-4.8, -3.5], "free_energy_of_reaction_eV": -1.29}, "900 °C": {"log10_prefactor_per_s": 12.8, "log10_rate_once_there_per_s": 5.5, "log10_rate_at_1_bar_per_s": 0.5, "its_range_over_the_methods": [-0.2, 0.6], "free_energy_of_reaction_eV": -1.2}}}}, {"cell": 3, "atoms_M_and_X": [14, 92], "chosen_for": "low products", "outcome": "The path has one saddle.", "over_the_free_gas_and_the_bare_film_eV": {"before the top": {"r²SCAN+rVV10": -0.45, "r²SCAN": -0.31, "rev-vdW-DF2": -0.38, "PBE0-D3(BJ)": -0.36}, "top": {"r²SCAN+rVV10": 1.03, "r²SCAN": 1.18, "rev-vdW-DF2": 1.0, "PBE0-D3(BJ)": 1.22}, "products": {"r²SCAN+rVV10": -1.56, "r²SCAN": -1.52, "rev-vdW-DF2": -1.44, "PBE0-D3(BJ)": -1.34}}, "barrier_eV": {"r²SCAN+rVV10": 1.48, "r²SCAN": 1.49, "rev-vdW-DF2": 1.38, "PBE0-D3(BJ)": 1.58}, "r²SCAN+rVV10": {"zero-point_energies_to_add_eV": {"before the top": 0.05, "top": -0.03, "products": -0.14}, "top's_imaginary_wavenumber_with_the_rest_of_the_film_held_per_cm": 704, "bare_film": {"M's_neighbours_Å": "H 1.50, C 1.89, C 1.89, C 1.91", "X's_neighbours_Å": "Si 1.50", "distances_Å": {"M–X": 1.5}, "Bader_charges": {"M": 2.72, "X": -0.68}, "gap_at_Γ_eV": {"r²SCAN+rVV10": 2.92, "PBE0-D3(BJ)": 4.32}}, "before the top": {"distances_Å": {"M–X": 1.53, "M–Y": 3.49, "Y–H": 0.95, "X–H": 1.45}, "Bader_charges": {"M": 2.72, "X": -0.68, "Y": -0.78, "H": 0.71}, "Y's_neighbours_Å": "H 0.95", "gap_at_Γ_eV": {"r²SCAN+rVV10": 2.92, "PBE0-D3(BJ)": 4.32}}, "top": {"distances_Å": {"M–X": 1.8, "M–Y": 2.16, "Y–H": 1.29, "X–H": 0.89}, "Bader_charges": {"M": 2.75, "X": -0.42, "Y": -0.78, "H": 0.36}, "gap_at_Γ_eV": {"r²SCAN+rVV10": 2.96, "PBE0-D3(BJ)": 4.35}}, "products": {"distances_Å": {"M–Y": 1.64}, "Bader_charges": {"M": 2.88, "Y": -0.88}, "Y's_neighbours_Å": "Si 1.64", "gap_at_Γ_eV": {"r²SCAN+rVV10": 2.94, "PBE0-D3(BJ)": 4.34}}, "atoms_about_M_at_the_top_Å": "Si(M) 0.00 0.00 0.00; H(X) -1.09 1.34 -0.50; C 0.46 -0.53 1.74; H(H) -0.56 1.80 0.04; C 1.26 0.34 -1.36; C -1.53 -1.03 -0.48; F(Y) 0.45 1.95 0.83; H 0.67 1.09 -1.93; H -0.18 0.08 2.39; H 1.48 -0.17 1.90; H -1.43 -1.36 -1.53; H 1.53 -2.54 0.18; Si -3.22 -0.12 -0.38; H 2.94 1.80 0.36; H -1.46 1.51 -2.90; C -3.43 1.11 1.00; H -3.02 2.11 0.83; H 0.92 4.14 0.18; H -2.44 3.52 -0.71; Si -2.85 2.06 -2.75; H 1.78 3.52 2.45", "rates": {"25 °C": {"log10_prefactor_per_s": 13.4, "log10_rate_once_there_per_s": -11.5, "log10_rate_at_1_bar_per_s": -11.6, "its_range_over_the_methods": [-14.2, -10.5], "free_energy_of_reaction_eV": -1.6}, "400 °C": {"log10_prefactor_per_s": 12.7, "log10_rate_once_there_per_s": 1.6, "log10_rate_at_1_bar_per_s": -1.6, "its_range_over_the_methods": [-3.0, -1.4], "free_energy_of_reaction_eV": -1.52}, "900 °C": {"log10_prefactor_per_s": 12.5, "log10_rate_once_there_per_s": 6.1, "log10_rate_at_1_bar_per_s": 1.7, "its_range_over_the_methods": [0.9, 1.8], "free_energy_of_reaction_eV": -1.44}}}}, {"cell": 3, "atoms_M_and_X": [37, 87], "chosen_for": "a low top", "outcome": "The path has one saddle.", "over_the_free_gas_and_the_bare_film_eV": {"before the top": {"r²SCAN+rVV10": -0.42, "r²SCAN": -0.28, "rev-vdW-DF2": -0.35, "PBE0-D3(BJ)": -0.33}, "top": {"r²SCAN+rVV10": 0.76, "r²SCAN": 0.91, "rev-vdW-DF2": 0.77, "PBE0-D3(BJ)": 0.95}, "products": {"r²SCAN+rVV10": -1.46, "r²SCAN": -1.42, "rev-vdW-DF2": -1.34, "PBE0-D3(BJ)": -1.25}}, "barrier_eV": {"r²SCAN+rVV10": 1.18, "r²SCAN": 1.19, "rev-vdW-DF2": 1.12, "PBE0-D3(BJ)": 1.28}, "r²SCAN+rVV10": {"zero-point_energies_to_add_eV": {"before the top": 0.05, "top": -0.03, "products": -0.14}, "top's_imaginary_wavenumber_with_the_rest_of_the_film_held_per_cm": 721, "bare_film": {"M's_neighbours_Å": "H 1.49, C 1.86, C 1.90, C 1.92", "X's_neighbours_Å": "Si 1.49", "distances_Å": {"M–X": 1.49}, "Bader_charges": {"M": 2.72, "X": -0.67}, "gap_at_Γ_eV": {"r²SCAN+rVV10": 2.92, "PBE0-D3(BJ)": 4.32}}, "before the top": {"distances_Å": {"M–X": 1.52, "M–Y": 3.3, "Y–H": 0.95, "X–H": 1.56}, "Bader_charges": {"M": 2.73, "X": -0.68, "Y": -0.78, "H": 0.72}, "Y's_neighbours_Å": "H 0.95", "gap_at_Γ_eV": {"r²SCAN+rVV10": 2.93, "PBE0-D3(BJ)": 4.33}}, "top": {"distances_Å": {"M–X": 1.72, "M–Y": 2.11, "Y–H": 1.3, "X–H": 0.9}, "Bader_charges": {"M": 2.8, "X": -0.44, "Y": -0.79, "H": 0.38}, "gap_at_Γ_eV": {"r²SCAN+rVV10": 2.94, "PBE0-D3(BJ)": 4.33}}, "products": {"distances_Å": {"M–Y": 1.62}, "Bader_charges": {"M": 2.91, "Y": -0.87}, "Y's_neighbours_Å": "Si 1.62", "gap_at_Γ_eV": {"r²SCAN+rVV10": 2.9, "PBE0-D3(BJ)": 4.3}}, "atoms_about_M_at_the_top_Å": "Si(M) 0.00 0.00 0.00; H(X) -1.13 -1.29 -0.18; H(H) -1.26 -1.12 0.70; C 1.60 -0.52 0.80; C 0.29 -0.15 -1.84; C -0.79 1.71 0.16; F(Y) -1.02 -0.46 1.79; H -1.79 1.41 0.53; H -0.66 -0.11 -2.40; H 0.80 -1.07 -2.13; Si 2.59 1.07 0.74; Si 1.26 1.40 -2.26; Si 1.46 -1.24 2.58; H 0.17 2.09 2.73; H -0.95 -3.78 -1.03; H -2.81 -2.81 0.75; H -0.22 -0.12 4.08; C 0.80 -0.52 4.17", "rates": {"25 °C": {"log10_prefactor_per_s": 13.3, "log10_rate_once_there_per_s": -6.6, "log10_rate_at_1_bar_per_s": -6.8, "its_range_over_the_methods": [-9.7, -6.7], "free_energy_of_reaction_eV": -1.49}, "400 °C": {"log10_prefactor_per_s": 12.6, "log10_rate_once_there_per_s": 3.8, "log10_rate_at_1_bar_per_s": 0.4, "its_range_over_the_methods": [-1.0, 0.4], "free_energy_of_reaction_eV": -1.42}, "900 °C": {"log10_prefactor_per_s": 12.3, "log10_rate_once_there_per_s": 7.3, "log10_rate_at_1_bar_per_s": 2.8, "its_range_over_the_methods": [2.0, 2.8], "free_energy_of_reaction_eV": -1.35}}}}], "run_times": ["r²SCAN+rVV10 relaxation of the film alone, in VASP, 3 runs (144 atoms): 176 to 213 s each on 16 vCPUs (AMD EPYC, Intel Xeon).", "a search for the reaction's paths with the learned potential PET-MAD and D3(BJ), 3 runs (146 atoms): 2,301 to 3,107 s each on 8 vCPUs (AMD EPYC, Intel Xeon).", "r²SCAN+rVV10 search for the saddle and its two sides, in VASP, with the learned potential PET-MAD choosing the steps, 6 runs (146 atoms): 1,578 to 2,607 s each on 16 vCPUs (AMD EPYC, Intel Xeon).", "r²SCAN+rVV10 relaxation of the products, in VASP, with the learned potential PET-MAD choosing the steps, 12 runs (144 atoms): 126 to 502 s each on 16 vCPUs (AMD EPYC, Intel Xeon).", "single points in r²SCAN+rVV10, then rev-vdW-DF2, then r²SCAN, then PBE0-D3(BJ), in VASP, 23 runs (2 to 146 atoms): 162 to 1,401 s each on 16 vCPUs (AMD EPYC, Intel Xeon).", "r²SCAN+rVV10 vibrations of the reacting atoms, by finite differences, in VASP, 24 runs (144 to 146 atoms): 422 to 1,594 s each on 16 vCPUs (AMD EPYC, Intel Xeon).", "r²SCAN+rVV10 single points with no spin, opposed spins and as a triplet, in VASP, 12 runs (144 to 146 atoms): 389 to 746 s each on 16 vCPUs (AMD EPYC, Intel Xeon).", "r²SCAN+rVV10 relaxation of the film once the gas is taken out, in VASP, with the learned potential PET-MAD choosing the steps, 6 runs (144 atoms): 177 to 201 s each on 16 vCPUs (AMD EPYC, Intel Xeon).", "r²SCAN+rVV10 relaxation and vibrations of the free gas, in VASP, 2 runs (2 atoms): 198 to 341 s each on 16 vCPUs (AMD EPYC, Intel Xeon)."]}